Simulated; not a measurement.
{"reaction": "SiH3(OtBu) → SiH3(OH) + Me2C=CH2", "what": "Loss of an alkene from OtBu in (tert-butoxy)silane, in the gas", "ligands": {"OtBu": "tert-butoxo", "OH": "hydroxo"}, "about": "Each species is calculated as one uncharged molecule in vacuum, in its lowest form found, whatever its form in a real solid, liquid or vapour. Molecules are chosen to fill series, and some have never been made.", "series": ["Loss of an alkene from OtBu in MH3(OtBu), in the gas", "Loss of an alkene from X in SiH3X, in the gas", "Loss of an alkene from OtBu in Si(OtBu)Z3, in the gas"], "method": {"program": "The DFT code, in Gaussian basis sets, with all electrons and scalar relativity (X2C).", "structures": "Shapes, conformers and spins were searched with the learned potential OrbMol-v2. The lowest few of each spin were then relaxed in PBE0-D3(BJ), which also gave the harmonic vibrations. That used x2c-TZVPPall on C and H, and the energies' basis on other atoms.", "energies": "Single points on those structures, each with a search for lower electronic states, in x2c-TZVPPall (quadruple zeta from K on) with added diffuse functions, and with no counterpoise correction. Open shells are unrestricted, and so is a singlet where that lowers it. Each species has the spin that is lowest in ωB97M-V, which is the main method. ωB97M(2) is a double hybrid.", "CCSD(T)": "On restricted Hartree–Fock orbitals, in x2c-TZVPPall, plus MP2's change on going to x2c-QZVPPall with added diffuse functions. Hf to Hg instead have cc-pwCVTZ-PP and cc-pwCVQZ-PP, with core potentials. The valence is correlated, with any shells just under it, and the rest is frozen. It isn't extrapolated to a complete basis.", "thermal_terms": "An ideal gas at 1 bar, of rigid rotors with PBE0-D3(BJ)'s unscaled harmonic vibrations. The entropy of modes under about 100 cm⁻¹ is damped by Grimme's formula. Only one conformer counts, so entropies and free energies of floppy molecules are rough. All the methods share these terms, and the spin–orbit shift.", "charges_and_bond_orders": "Intrinsic charges and spin populations come from the DFT code's own form of intrinsic atomic orbitals, and bond orders are Wiberg–Mayer indices in similar orbitals.", "spin_orbit_coupling": "Only degenerate radicals' first-order lowering is counted, from their PBE0 orbitals, or for a free atom from the DFT code's built-in PBE atom."}, "check_against_measurements": "This kind of step is unchecked, as the check had no such case. On 16 measured enthalpies of reductive elimination (of H2, CH4, SiH4 or a halogen, mostly from groups 13 and 14), ωB97M-V is off by a mean of 11 kJ/mol (3.7%), and passes the marks that were set beforehand.", "check_of_the_search": "Of 139 random reactions that were searched again, with 2.5 times the effort and other random starts, 0 of 263 species and 2 of 32 saddles came out over 4 kJ/mol lower. The largest fall in a barrier was 41 kJ/mol (13%). The reaction enthalpies moved by a mean of 0.1 kJ/mol (0.04%). That leaves out 1 whose repeat hadn't ended.", "products_less_reactants": {"enthalpy_at_298_K_kJ_per_mol": {"ωB97M-V": 61.5, "PBE0-D3(BJ)": 65.1, "r²SCAN-D4": 62.5, "ωB97M(2)": 62.5, "CCSD(T)": 58.1}, "agreement": "The 5 values agree on its sign. They span 7 kJ/mol, or 12% of ωB97M-V's.", "its_parts_kJ_per_mol": {"ωB97M-V electronic energy": 71.0, "spin–orbit shift": 0.0, "PBE0-D3(BJ) zero-point energy": -12.9, "heating to 298 K": 3.4}, "PBE0-D3(BJ)_entropy_at_298_K_J_per_mol_K": 171, "ωB97M-V_Gibbs_energy_at_1_bar_kJ_per_mol": {"298 K": 11, "500 K": -25, "700 K": -60}, "D3(BJ)_dispersion's_part_of_PBE0's_value_kJ_per_mol": 12.9}, "barrier": {"path": "One step, in the reactant's spin, in which a hydrogen moves from the alkyl group's second carbon to the ligand's donor atom, whose bond to that group breaks. No other mechanism was searched, and one may be faster.", "search": "It's the lowest found in 16 tries with the learned potential OrbMol-v2, refined in PBE0-D3(BJ). Only the potential's own saddle, which lies close by, was followed downhill to both sides.", "check_against_measurements": "This kind of step is unchecked, as the check had no such case. A check on 9 measured activation energies (of β-hydride elimination from alkyls of B, Al and Ga, and of the decay of SiH4, Si2H6 and GeH4) missed its marks, as only 5 gave a saddle in PBE0. With ωB97M-V added for such saddles, 9 of the same cases give one, and ωB97M-V is off by a mean of 10 kJ/mol (6.3%), and most on Si2H6, whose saddle lies under its products. Its changes between like molecules are 83% off, and too few are clear for a verdict.", "from_the_separate_reactants_to_the_saddle_without_tunnelling": {"enthalpy_at_298_K_kJ_per_mol": {"ωB97M-V": 231.4, "PBE0-D3(BJ)": 223.3, "r²SCAN-D4": 207.0, "ωB97M(2)": 234.9, "CCSD(T)": 241.3}, "agreement": "The 5 values agree on its sign. They span 34 kJ/mol, or 15% of ωB97M-V's.", "its_parts_kJ_per_mol": {"ωB97M-V electronic energy": 250.8, "spin–orbit shift": 0.0, "PBE0-D3(BJ) zero-point energy": -21.5, "heating to 298 K": 2.1}, "PBE0-D3(BJ)_entropy_at_298_K_J_per_mol_K": 13, "ωB97M-V_Gibbs_energy_at_1_bar_kJ_per_mol": {"298 K": 227, "500 K": 226, "700 K": 225}, "D3(BJ)_dispersion's_part_of_PBE0's_value_kJ_per_mol": 1.1}, "saddle_in_PBE0-D3(BJ)": {"imaginary_wavenumber_cm⁻¹": 1301, "breaking": [{"bond": "C–H", "length_Å": 1.249, "order": 0.52}, {"bond": "O–C", "length_Å": 2.182, "order": 0.24}], "forming": [{"bond": "O–H", "length_Å": 1.414, "order": 0.25}], "moving_hydrogen's_intrinsic_charge_e": 0.34, "centre's_intrinsic_charge_e": 0.9, "atoms_Å": "Si 0.000 0.000 0.000; H 0.142 -1.453 0.323; H 1.282 0.660 0.418; H -0.067 0.103 -1.491; C -3.067 1.892 1.979; C -1.736 2.324 2.137; C -0.920 1.847 3.276; C -1.206 3.438 1.320; O -1.233 0.713 0.755; H -3.523 1.353 2.803; H -3.729 2.509 1.382; H -2.521 1.061 1.224; H -1.266 0.880 3.634; H -1.038 2.575 4.089; H 0.137 1.792 3.020; H -0.137 3.334 1.139; H -1.369 4.364 1.886; H -1.735 3.523 0.373"}}, "rates": {"method": "Transition-state theory for this one path, with no tunnelling or recrossing. It's capped where the step or its reverse would outrun the collisions of hard spheres 5 Å across. It's the forward rate alone, in the high-pressure limit, so a small molecule at a reactor's pressure can be far slower, and a surface far faster. The rates aren't checked against measurements, and an error of 10 kJ/mol changes one 8-fold at 300 °C. The methods share their entropies, whose error can be tenfold too, and isn't in the spread.", "200 °C": {"log10_of_the_rate_per_s": {"ωB97M-V": -12.0, "PBE0-D3(BJ)": -11.1, "r²SCAN-D4": -9.3, "ωB97M(2)": -12.4, "CCSD(T)": -13.1}, "spread_across_methods_in_powers_of_ten": 3.8, "in_ωB97M-V": {"set_by": "the saddle", "ΔH_kJ_per_mol": 232, "log10_of_the_prefactor_of_exp(−ΔH/RT)_per_s": 13.6}}, "300 °C": {"log10_of_the_rate_per_s": {"ωB97M-V": -7.5, "PBE0-D3(BJ)": -6.8, "r²SCAN-D4": -5.3, "ωB97M(2)": -7.8, "CCSD(T)": -8.4}, "spread_across_methods_in_powers_of_ten": 3.1, "in_ωB97M-V": {"set_by": "the saddle", "ΔH_kJ_per_mol": 232, "log10_of_the_prefactor_of_exp(−ΔH/RT)_per_s": 13.6}}, "400 °C": {"log10_of_the_rate_per_s": {"ωB97M-V": -4.4, "PBE0-D3(BJ)": -3.7, "r²SCAN-D4": -2.5, "ωB97M(2)": -4.6, "CCSD(T)": -5.1}, "spread_across_methods_in_powers_of_ten": 2.7, "in_ωB97M-V": {"set_by": "the saddle", "ΔH_kJ_per_mol": 232, "log10_of_the_prefactor_of_exp(−ΔH/RT)_per_s": 13.7}}}, "species": [{"species": "SiH3(OtBu)", "name": "(tert-butoxy)silane", "formula": "C4H12OSi", "spin": "singlet", "starts_relaxed": {"by the learned potential": 24, "by DFT, until clearly higher": 2}, "in_PBE0-D3(BJ)": {"bonds_to_the_centre": [{"ligand": "H", "count": 3, "distances_Å": {"Si–H": 1.488}, "bond_order": 0.91, "relaxed_force_constant_N_per_m": 277, "ligand's_intrinsic_charge_e": -0.16}, {"ligand": "OtBu", "count": 1, "distances_Å": {"Si–O": 1.638}, "bond_order": 0.81, "relaxed_force_constant_N_per_m": 469, "ligand's_intrinsic_charge_e": -0.43}], "angles_degrees": {"H–Si–H": [108, 109, 110], "H–Si–O": [106, 112]}, "centre's_charge_e": {"intrinsic": 0.89, "Bader": 2.87}, "dipole_moment_D": 1.45, "highest_filled_level_eV": -7.96, "orbital_gap_eV": 7.73, "zero_point_energy_kJ_per_mol": 397.0, "entropy_at_298_K_J_per_mol_K": 377, "strongest_harmonic_infrared_bands_[cm⁻¹,km/mol]": [[978, 245], [1071, 185], [1227, 117], [2191, 127], [2244, 114]], "atoms_Å": "Si 0.000 0.000 0.000; H -1.201 -0.653 -0.587; H 0.344 -0.734 1.250; H 1.126 -0.093 -0.956; C -2.370 1.512 1.396; C -1.035 2.229 1.266; C -0.278 2.203 2.585; C -1.241 3.657 0.795; O -0.230 1.600 0.263; H -2.235 0.482 1.737; H -3.005 2.020 2.124; H -2.891 1.494 0.438; H -0.106 1.177 2.915; H -0.842 2.720 3.363; H 0.689 2.696 2.472; H -0.277 4.151 0.664; H -1.827 4.223 1.522; H -1.765 3.668 -0.161"}}, {"species": "SiH3(OH)", "name": "hydroxysilane", "formula": "H4OSi", "spin": "singlet", "starts_relaxed": {"by the learned potential": 24, "by DFT, until clearly higher": 3}, "in_PBE0-D3(BJ)": {"bonds_to_the_centre": [{"ligand": "H", "count": 3, "distances_Å": {"Si–H": 1.479}, "bond_order": 0.94, "relaxed_force_constant_N_per_m": 291, "ligand's_intrinsic_charge_e": -0.13}, {"ligand": "OH", "count": 1, "distances_Å": {"Si–O": 1.649}, "bond_order": 0.8, "relaxed_force_constant_N_per_m": 463, "ligand's_intrinsic_charge_e": -0.46}], "angles_degrees": {"H–Si–H": [108, 110], "H–Si–O": [106, 112]}, "centre's_charge_e": {"intrinsic": 0.92, "Bader": 2.87}, "dipole_moment_D": 1.28, "highest_filled_level_eV": -8.76, "orbital_gap_eV": 8.26, "zero_point_energy_kJ_per_mol": 100.8, "entropy_at_298_K_J_per_mol_K": 258, "strongest_harmonic_infrared_bands_[cm⁻¹,km/mol]": [[196, 96], [846, 185], [986, 173], [2205, 253], [2254, 96]], "atoms_Å": "Si 0.000 0.000 0.000; H -0.034 -1.278 -0.745; H -1.348 0.300 0.552; H 0.952 -0.102 1.139; O 0.478 1.142 -1.089; H 0.560 2.045 -0.787"}}, {"species": "Me2C=CH2", "name": "isobutene", "formula": "C4H8", "smiles": "C=C(C)C", "spin": "singlet"}], "run_times": ["search over shapes, conformers and spins, with the learned potential OrbMol-v2, 3 runs (6 to 18 atoms): 11 to 64 s each on 4 vCPUs (AMD EPYC, Intel Xeon).", "PBE0-D3(BJ) relaxations and vibrations, in the DFT code (18 atoms): 64 s on 8 vCPUs (AMD EPYC).", "single points in four functionals, with PBE0's charges and bond orders, in the DFT code, 2 runs (18 atoms): 51 to 84 s each on 8 vCPUs (AMD EPYC).", "PBE0-D3(BJ) relaxations and vibrations, in the DFT code, 2 runs (6 to 12 atoms): 16 to 18 s each on 4 vCPUs (AMD EPYC).", "single points in four functionals, with PBE0's charges and bond orders, in the DFT code, 2 runs (6 to 12 atoms): 20 to 53 s each on 4 vCPUs (AMD EPYC).", "CCSD(T) in a triple-zeta basis, and MP2 in a quadruple-zeta one, in the DFT code, 2 runs (18 atoms): 140 to 169 s each on 16 vCPUs (AMD EPYC).", "CCSD(T) in a triple-zeta basis, and MP2 in a quadruple-zeta one, in the DFT code (6 atoms): 5 s on 4 vCPUs (AMD EPYC).", "CCSD(T) in a triple-zeta basis, and MP2 in a quadruple-zeta one, in the DFT code (12 atoms): 16 s on 8 vCPUs (AMD EPYC).", "search for the saddle point, with the learned potential OrbMol-v2 (18 atoms): 147 s on 4 vCPUs (AMD EPYC).", "PBE0-D3(BJ) saddle search and vibrations, in the DFT code (18 atoms): 74 s on 8 vCPUs (AMD EPYC)."]}